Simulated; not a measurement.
{"formula": "ScMn2Pt3", "space_group": "C2/m", "property": "relaxed structure and formation energy", "method": {"name": "r²SCAN", "program": "our DFT code", "known_error": "On magnetic metals in our tests, it missed measured formation enthalpies by 0.08 eV per atom and volumes by 2% on average. Its competing phases and elements may have used any of our builds. Put on one zero, their energies agreed within 0.13 meV per atom in nine of ten, but about one magnetic run in fifty ended in another state."}, "notes": ["A learned potential took the relaxation's first steps, and DFT finished it. No distortion of lower symmetry was looked for, except any that an order of spins or orbitals brings, so the crystal may be unstable against one.", "The values with spin–orbit coupling rest on a further run, with no atom moved and the spins started along c. All the others leave it out. In our tests on six compounds, our DFT code and VASP differed by 0.01 eV per atom on average in the coupling's effect on the formation energy.", "The hull is built from a list of measured and predicted phases of these elements, in the same method. Most of those were relaxed by a learned potential and then loosely by DFT, which in a few left the potential's cell as it was.", "In our tests the cohesive energies of 22 transition metals missed by 0.4 eV per atom on average, and a compound carries its elements' errors in proportion.", "The states at the Fermi level are averaged over about 0.1 eV.", "A label such as Mn1 counts that element's sites, in the structure's order.", "The formation energy is relative to hcp Sc (ferromagnetic in r²SCAN, unlike the real metal; the moments lower that metal by about 40 meV per Sc atom), antiferromagnetic δ-Mn (lower in r²SCAN than its usual form) and fcc Pt.", "Our list of phases has no other structure of this formula, so none was compared.", "r²SCAN can give a metal moments that are too large, or that the real one lacks, and can choose the wrong order.", "r²SCAN's large moments on Mn made several metals' volumes over 5% too large in our tests."], "caution": "Some of these results are doubtful; see the notes after them.", "structure": {"cell": {"a": 7.463, "b": 4.665, "c": 11.007, "beta": 96.61}, "sites": [["Sc", "4i", 0.3381, 0, 0.1698], ["Mn", "2a", 0, 0, 0], ["Mn", "2c", 0, 0, 0.5], ["Mn", "4i", 0.3231, 0, 0.6592], ["Pt", "4i", 0.0057, 0, 0.2542], ["Pt", "4i", 0.3309, 0, 0.9157], ["Pt", "4i", 0.3367, 0, 0.4178]], "relaxed_in": "r²SCAN", "before_relaxation": {"source": "a calculated one from the Alexandria database", "space_group": "P-3m1", "cell": {"a": 4.503, "c": 11.016}, "sites": [["Sc", "2d", "1/3", "2/3", 0.1686], ["Mn", "1a", 0, 0, 0], ["Mn", "1b", 0, 0, 0.5], ["Mn", "2d", "1/3", "2/3", 0.6632], ["Pt", "2c", 0, 0, 0.2563], ["Pt", "2d", "1/3", "2/3", 0.4205], ["Pt", "2d", "1/3", "2/3", 0.917]]}}, "values": {"formation_energy_eV_per_atom": -0.912, "energy_above_hull_meV_per_atom": 41, "cohesive_energy_eV_per_atom": 5.5, "band_gap_eV": 0.0, "states_at_fermi_level_per_eV_per_atom": 0.27, "unenhanced_sommerfeld_coefficient_mJ_per_K2_per_mol_of_atoms": 0.63, "density_g_per_cm3": 12.91, "volume_Å3_per_atom": 15.86, "magnetic_order": "antiferromagnetic", "kind_of_order_is_decided_in_this_method": true, "net_moment_μB_per_formula_unit": 0.0, "formation_energy_with_spin_orbit_eV_per_atom": -0.883, "band_gap_with_spin_orbit_eV": 0.0, "states_at_fermi_level_with_spin_orbit_per_eV_per_atom": 0.26, "dimensions_of_bonding": 3, "is_polar": false, "nearest_neighbours_Å": {"Mn–Pt": 2.67, "Sc–Pt": 2.73}, "neighbours": {"Sc": "8 Pt at 2.73 to 2.79 Å and 6 Mn at 2.96 to 3.31 Å", "Mn1": "8 Pt (2 at 2.74, 4 at 2.76 and 2 at 2.79 Å) and 6 Sc (2 at 2.96 and 4 at 3.30 Å)", "Mn2": "8 Pt (2 at 2.71, 4 at 2.74 and 2 at 2.77 Å) and 2 Mn at 2.81 Å", "Mn3": "8 Pt at 2.67 to 2.82 Å, 1 Mn at 2.81 Å and 3 Sc (1 at 2.97 and 2 at 3.31 Å) [2 more Mn at 3.28 Å]", "Pt1": "5 Mn at 2.71 to 2.79 Å, 3 Sc (1 at 2.75 and 2 at 2.76 Å) and 2 Pt at 2.88 and 2.95 Å", "Pt2": "4 Mn (1 at 2.74, 2 at 2.76 and 1 at 2.82 Å), 4 Sc (1 at 2.74, 2 at 2.76 and 1 at 2.79 Å) and 2 Pt at 2.95 and 2.96 Å", "Pt3": "7 Mn at 2.67 to 2.77 Å, 1 Sc at 2.73 Å and 2 Pt at 2.86 and 2.88 Å"}, "lowest_mixture_of_other_formulas": [{"formula": "ScMnPt2", "space_group": "P4/mmm", "share_of_atoms": 0.667, "formation_energy_eV_per_atom": -1.048, "structure_is_from": "OQMD"}, {"formula": "MnPt", "space_group": "P4/mmm", "share_of_atoms": 0.333, "formation_energy_eV_per_atom": -0.76, "structure_is_from": "the Materials Project"}], "energy_above_that_mixture_meV_per_atom": 41}, "notes_on_the_results": {"notes": ["The crystal's relaxation began in space group P-3m1 with 12 atoms in the primitive cell, and didn't keep that symmetry.", "Against the structure on which the magnetic orders were first compared, the lowest one's relaxation strains the crystal by up to 8.4% and shifts atoms by up to 0.09 Å."]}, "run_times": {"relaxation_and_ground_state": ["The learned potential PET-OMat, first guess at the structure, which DFT may not use (12 atoms): 7 s on 4 vCPUs (AMD EPYC).", "Our DFT code, r²SCAN single point, 9 runs (12 atoms, spin-polarised): from 25 s (75 k-points) to 51 s (243 k-points, light settings) on 4 vCPUs (Intel Xeon), summing to 5.2 min.", "Our DFT code, r²SCAN single point, 11 runs (spin-polarised): from 17 s (24 atoms, 144 k-points, light settings) to 2.0 min (24 atoms, 252 k-points) on 16 vCPUs, summing to 9.1 min.", "Our DFT code, r²SCAN relaxation, 6 runs (spin-polarised): from 15 s (12 atoms, 243 k-points, 6 steps) to 2.1 min (24 atoms, 252 k-points, 4 steps) on 16 vCPUs, summing to 7.7 min.", "Our DFT code, r²SCAN single point with band energies (24 atoms, 252 k-points, bands at 182 k-points, spin-polarised): 5.6 min on 16 vCPUs (Intel Xeon).", "Our DFT code, r²SCAN single point with density of states (24 atoms, 72 k-points, 576-point k-mesh for the density of states, spin-polarised): 2.0 min on 16 vCPUs (Intel Xeon).", "Our DFT code, r²SCAN+SOC single point with density of states (24 atoms, 72 k-points, 576-point k-mesh for the density of states): 6.3 min on 16 vCPUs (Intel Xeon).", "Together these used 8.5 vCPU-hours."]}}